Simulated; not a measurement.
{"formula": "SrBe2F6", "space_group": "C2/c", "property": "spin–orbit splittings at the band edges", "method": {"name": "r²SCAN with spin–orbit coupling", "program": "dft", "known_error": "In our tests on 11 semiconductors with no atom heavier than tellurium, r²SCAN's split-off energies were typically 5% under the measured ones (in Carrier and Wei, arXiv:cond-mat/0403409), while its gaps are usually too narrow, and its spin splittings have had only one test against measurement (Sakano et al., arXiv:1205.3005)."}, "notes": ["The bands, and so the gap, were made self-consistent with spin–orbit coupling, with no atom moved.", "The crystal has an inversion, which with time reversal keeps every level twofold, so no band's spins are split.", "Coordinates of k are in the reciprocal axes of the conventional cell.", "The remaining notes are on the crystal's structure and ground state.", "The gap of a halide in r²SCAN is typically 25 to 35% too narrow, by our tests."], "caution": "The crystal's structure or ground state is in some doubt; see the notes after the results.", "structure": {"cell": {"a": 11.274, "b": 9.219, "c": 4.852, "beta": 125.36}, "sites": [["Sr", "4e", 0, 0.1854, 0.25], ["Be", "8f", 0.1974, 0.4326, 0.0198], ["F", "8f", 0.139, 0.0431, 0.7749], ["F", "8f", 0.1329, 0.4386, 0.628], ["F", "8f", 0.1582, 0.2947, 0.1161]], "relaxed_in": "r²SCAN", "starting_structure": "a calculated one from the Alexandria database"}, "values": {"r²SCAN_gap_without_the_coupling_eV": 8.24, "r²SCAN_gap_with_the_coupling_eV": 8.24, "valence_top_at": "near k = (0, 0.83, 0)", "conduction_bottom_at": "Γ", "valence_spin_splitting_meV": 0, "valence_spin_splitting_coefficient_α_eV_Å": 0, "conduction_spin_splitting_meV": 0, "conduction_spin_splitting_coefficient_α_eV_Å": 0}, "ground_state": {"method": "r²SCAN", "program": "dft", "energy_above_hull_meV_per_atom": 55, "magnetic_order": "none"}, "notes_on_the_results": {"notes": ["Without the coupling, neither edge is a threefold level that lies clear of the other bands, so no split-off energy is given.", "The remaining notes are on the crystal's structure and ground state.", "The crystal's relaxation moved far from the starting structure."]}, "run_times": {"this_property": ["r²SCAN+SOC single point with band energies (18 atoms, 48 k-points, with a search for the band edges over many further k-points): 13 s on 16 vCPUs (Intel Xeon)."]}}